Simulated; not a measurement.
{"layers_of": "Ni", "formula": "Ni", "series": "Only the coverage changes.", "face": "δ-Ni₂Si(100)", "about": "Part of a network of reactions for the thermal atomic layer deposition of Ni2Si on itself. The slab was cut from the crystal at rev-vdW-DF2's lattice (a = 5.016, b = 3.715, c = 7.040 Å), and is 6.9 Å thick, with its lowest 44% of atoms held and Ni outermost. In rev-vdW-DF2 it had the lowest surface energy, by only 1 to 3%, of 57 endings of 9 low-index faces that aren't polar, each in its smallest cell, at chemical potentials midway between those of the film's equilibria with its two neighbouring solids. In rev-vdW-DF2's tests of this slab with Cl, CO and an adatom, a finer k-mesh than the energies' moved an energy of adsorption by up to 0.007 eV (0.5%), a wider cell (where the site was the same) by 0.009 eV (0.7%), and more held layers by 0.07 eV (5.0%), where the percentages are of those energies' mean size. The film is taken to be this form of the crystal, though it may grow in another, or be amorphous.", "method": "Plane-wave PAW DFT in our DFT code. rev-vdW-DF2 made the structures and vibrations, from starts that learned potentials proposed, and r²SCAN+rVV10, optB88-vdW and RPBE are single points on those structures. optB88-vdW is close kin to rev-vdW-DF2, so their agreement shows little. RPBE has no dispersion, so it binds large fragments too weakly, to the slab and to each other. A star marks what is adsorbed. Energies are electronic, with no zero-point energy unless they say so. PET-MAD ran with D3 dispersion. The slab is Ni48Si24, with its lowest 32 atoms held, in a cell of 1.05 nm² by 22.5 Å, with a dipole correction. Its k-mesh is 2×2 shifted for structures and 3×3 for energies, which are extrapolated from a Gaussian smearing of 0.2 eV. Each energy had a search for lower electronic states. rev-vdW-DF2's also tested for a magnet, and the other methods have spin only where it found one. But r²SCAN+rVV10, which favours magnets, was tried with spin on this layer in any case. Each layer is the lowest that was found with every copy whole and touching the slab, and with no atom of the slab over about 1.8 Å from its site. It has to repeat with the cell, so an order that doesn't fit is missed. Copies may not come within bonding distance, of about 1.25 single bonds, except by metal, Si or B atoms, or as bare P. Nothing here tests a layer against breaking up, or against a compound of the film.", "known_errors": ["Against 9 binding energies of H, O and small molecules on Ru, Rh and Ir, derived from measurements, the mean absolute error was 0.33 eV (29% of the mean size) in rev-vdW-DF2, 0.49 (43%) in r²SCAN+rVV10, 0.33 (29%) in optB88-vdW and 0.29 (25%) in RPBE. In rev-vdW-DF2, all of them were too strong. RPBE's error is mostly that of NH₃ and two alkanes, which it binds too weakly or not at all. In rev-vdW-DF2, 7 differences between them of over 0.2 eV (0.61 on average) were 25% off, and 100% had the right sign. So rev-vdW-DF2 missed our pass mark (0.2 eV and 25%, with differences under 50% off and 85% right in sign). Trends between faces are barely tested. No measured case had a halogen, a precursor or a large ligand, or was on Mo or a compound.", "Against the 7 densest layers seen in vacuum on Ru and Rh, the mean absolute error was 0.10 of a layer (17% of the mean size) in rev-vdW-DF2, 0.14 (23%) in r²SCAN+rVV10, 0.10 (17%) in optB88-vdW and 0.08 (14%) in RPBE. Ours end where one more molecule binds by under 30 kT, partly at assumed temperatures, and Cl's and Br's were 56% and 31% too dense in rev-vdW-DF2, though slow sticking may limit the measured ones. Against 2 measured falls of binding with coverage on Ru, the mean absolute error was 0.18 eV (41% of the mean size) in rev-vdW-DF2, 0.15 (34%) in r²SCAN+rVV10, 0.18 (40%) in optB88-vdW and 0.07 (16%) in RPBE. So rev-vdW-DF2 met our pass mark (20% in the layers, and 0.2 eV and 50% in the falls). No measured case was of a large ligand, or on Mo or a compound.", "For 42 random fragments and faces, a search twice as long from another seed differed by 0.010 eV a copy on average over 216 counts (4% of their mean change with coverage), and 0.24 at worst, where no atom of the slab had moved by over 0.8 Å. Where one had, it was 0.037 eV a copy on average over 69 counts (11% of their mean change with coverage), and 0.23 at worst.", "In 54 random cases with no spin in the narrower cells, VASP's r²SCAN+rVV10 gave the changes in a copy's mean energy with coverage within 0.011 eV of this program's on average (2.4% of their mean size), and 0.05 eV at worst."], "search": "At each count the learned potential PET-MAD began 64 to 80 relaxations, of ordered and random arrangements and of changes to the lowest. Another learned potential also ranked the lowest, with short anneals. DFT relaxed up to 4 of each count, and a lower one may exist.", "reaction": "Ni(solid) → Ni*", "how_to_read": "A further copy's energy is the mean for those added since the row before. Structures have z from the clean slab's highest atom. Only the last listed copy vibrates, with everything else still, and it needn't be a typical one.", "clean_face_in_rev-vdW-DF2": {"sides_Å": [[10.24, 0.0], [-0.55, 10.22]], "repeats_of_its_smallest_cell": 4, "work_function_eV": 4.95, "highest_atoms_Å": "Ni 7.19 0.84 -2.36; Ni 4.50 3.40 -2.36; Ni 9.34 8.51 -2.36; Ni 1.80 5.95 -2.36; Ni 5.19 6.83 -1.86; Ni 2.49 9.38 -1.86; Ni 7.89 4.27 -1.86; Ni 0.35 1.72 -1.85; Ni 6.86 8.59 -1.33; Ni 4.71 0.92 -1.33; Ni 9.55 6.03 -1.33; Ni 2.01 3.48 -1.33; Si 8.38 10.20 -0.63; Si 6.24 2.53 -0.63; Si 0.85 7.64 -0.63; Si 3.54 5.09 -0.63; Si 4.67 8.98 -0.65; Si 2.52 1.31 -0.65; Si 7.36 6.42 -0.64; Si -0.17 3.87 -0.65; Ni 3.08 7.30 -0.69; Ni 0.39 9.86 -0.69; Ni 5.78 4.75 -0.69; Ni 8.47 2.20 -0.69; Ni 6.74 0.36 0.00; Ni 4.04 2.91 0.00; Ni 8.88 8.02 0.00; Ni 1.34 5.47 0.00"}, "layers": [{"copies": 1, "per_nm²": 1.0, "each_further_copy_eV": {"rev-vdW-DF2": 0.06, "r²SCAN+rVV10": 0.17, "optB88-vdW": 0.02, "RPBE": -0.08, "range": "0.25 eV, of values near zero (0.15 eV without RPBE)", "signs": "differ, but only by RPBE's"}, "in_rev-vdW-DF2": {"copies_by_their_bonds": {"Ni to 4 Ni and 3 Si": 1}, "bonds_to_the_slab_Å": {"Ni–Ni": "2.36 to 2.69", "Ni–Si": "2.31 to 2.54"}, "mean_bader_charge_e": -0.1, "work_function_eV": 4.91, "largest_move_of_a_slab_atom_Å": 0.44, "the_last_copy's_wavenumbers_cm-1": "135 190 205", "structure_Å": "Ni 2.64 9.54 0.33"}}, {"copies": 4, "per_nm²": 3.8, "each_further_copy_eV": {"rev-vdW-DF2": 0.07, "r²SCAN+rVV10": 0.16, "optB88-vdW": 0.07, "RPBE": -0.02, "range": "0.18 eV, of values near zero (0.09 eV without RPBE)", "signs": "too near zero to tell"}, "mean_of_all_copies_eV": {"rev-vdW-DF2": 0.06, "r²SCAN+rVV10": 0.17, "optB88-vdW": 0.05, "RPBE": -0.04}, "in_rev-vdW-DF2": {"copies_by_their_bonds": {"Ni to 4 Ni and 3 Si": 4}, "bonds_to_the_slab_Å": {"Ni–Ni": "2.38 to 2.72", "Ni–Si": "2.28 to 2.61"}, "to_the_nearest_other_copy_Å": "3.71 to 3.72", "mean_bader_charge_e": -0.13, "work_function_eV": 4.77, "largest_move_of_a_slab_atom_Å": 0.27, "the_last_copy's_wavenumbers_cm-1": "136 198 200", "structure_Å": "Ni 5.35 7.00 0.37; Ni 0.51 1.89 0.37; Ni 8.04 4.44 0.37; Ni 2.65 9.55 0.37"}}, {"copies": 8, "per_nm²": 7.6, "each_further_copy_eV": {"rev-vdW-DF2": 0.39, "r²SCAN+rVV10": 0.49, "optB88-vdW": 0.44, "RPBE": 0.37, "range": "0.12 eV, 28% of their mean size (0.10 eV without RPBE)", "signs": "agree"}, "mean_of_all_copies_eV": {"rev-vdW-DF2": 0.23, "r²SCAN+rVV10": 0.33, "optB88-vdW": 0.25, "RPBE": 0.17}, "in_rev-vdW-DF2": {"copies_by_their_bonds": {"Ni to 3 Ni and 3 Si": 2, "Ni to 4 Ni and 2 Si": 2, "Ni to 3 Ni and 2 Si": 2, "Ni to 4 Ni and 1 Si": 2}, "bonds_to_the_slab_Å": {"Ni–Ni": "2.38 to 2.67", "Ni–Si": "2.17 to 2.53"}, "to_the_nearest_other_copy_Å": "2.41 to 2.47", "contacts_of_bonding_length_between_copies": {"Ni–Ni": 6}, "mean_bader_charge_e": -0.15, "work_function_eV": 4.82, "largest_move_of_a_slab_atom_Å": 0.53, "the_last_copy_is_bonded": "Ni to 3 Ni and 2 Si", "the_last_copy's_wavenumbers_cm-1": "157 168 181", "structure_Å": "Ni 5.30 6.93 0.45; Ni 0.62 2.02 0.44; Ni 9.56 6.10 1.08; Ni 7.98 4.39 0.45; Ni 1.08 7.98 1.01; Ni 2.78 9.67 0.44; Ni 8.71 10.45 1.01; Ni 7.48 -1.63 1.08"}}, {"copies": 12, "per_nm²": 11.5, "each_further_copy_eV": {"rev-vdW-DF2": 0.38, "r²SCAN+rVV10": 0.42, "optB88-vdW": 0.4, "RPBE": 0.36, "range": "0.06 eV, 15% of their mean size (0.04 eV without RPBE)", "signs": "agree"}, "mean_of_all_copies_eV": {"rev-vdW-DF2": 0.28, "r²SCAN+rVV10": 0.36, "optB88-vdW": 0.3, "RPBE": 0.23}, "in_rev-vdW-DF2": {"copies_by_their_bonds": {"Ni to 3 Ni and 2 Si": 5, "Ni to 4 Ni and 1 Si": 2, "Ni to 3 Ni and 3 Si": 1, "Ni to 3 Ni and 1 Si": 1, "Ni to 4 Ni and 2 Si": 1, "Ni to 1 Ni": 1, "Ni to 1 Si": 1}, "bonds_to_the_slab_Å": {"Ni–Ni": "2.27 to 2.69", "Ni–Si": "2.17 to 2.84"}, "to_the_nearest_other_copy_Å": "2.37 to 2.49", "contacts_of_bonding_length_between_copies": {"Ni–Ni": 18}, "mean_bader_charge_e": -0.13, "work_function_eV": 4.88, "moment_of_the_cell_μB": 2.29, "largest_move_of_a_slab_atom_Å": 0.54, "the_last_copy_is_bonded": "Ni to 1 Si", "the_last_copy's_wavenumbers_cm-1": "149 185 190", "structure_Å": "Ni 9.15 0.31 1.08; Ni 8.08 4.43 0.49; Ni 2.69 9.62 0.50; Ni 9.58 6.16 1.12; Ni 1.07 7.95 1.08; Ni 4.82 1.03 1.18; Ni 6.99 8.62 1.17; Ni 5.33 6.98 0.48; Ni 6.60 2.67 1.12; Ni 0.61 2.03 0.46; Ni 6.89 0.45 2.25; Ni 4.69 8.96 1.72"}}, {"copies": 14, "per_nm²": 13.4, "each_further_copy_eV": {"rev-vdW-DF2": 0.15, "r²SCAN+rVV10": 0.19, "optB88-vdW": 0.16, "RPBE": 0.15, "range": "0.04 eV, 25% of their mean size (0.04 eV without RPBE)", "signs": "agree"}, "mean_of_all_copies_eV": {"rev-vdW-DF2": 0.26, "r²SCAN+rVV10": 0.34, "optB88-vdW": 0.28, "RPBE": 0.22}, "in_rev-vdW-DF2": {"copies_by_their_bonds": {"Ni to 3 Ni and 1 Si": 3, "Ni to 4 Ni and 1 Si": 3, "Ni to 1 Ni": 2, "Ni to 3 Ni and 2 Si": 2, "Ni to 1 Ni and 1 Si": 2, "Ni to 3 Ni and 3 Si": 1, "Ni to 4 Ni and 2 Si": 1}, "bonds_to_the_slab_Å": {"Ni–Ni": "2.25 to 2.74", "Ni–Si": "2.18 to 2.63"}, "to_the_nearest_other_copy_Å": "2.34 to 2.49", "contacts_of_bonding_length_between_copies": {"Ni–Ni": 27}, "mean_bader_charge_e": -0.12, "work_function_eV": 4.96, "moment_of_the_cell_μB": 3.07, "largest_move_of_a_slab_atom_Å": 0.6, "the_last_copy_is_bonded": "Ni to 1 Ni", "the_last_copy's_wavenumbers_cm-1": "168 184 197", "structure_Å": "Ni 6.87 8.80 1.23; Ni 9.12 8.36 2.23; Ni 5.38 6.99 0.49; Ni 9.15 0.32 1.08; Ni 9.72 6.16 1.19; Ni 5.00 0.93 1.21; Ni 6.61 2.76 1.07; Ni 1.08 7.93 1.12; Ni 8.13 4.52 0.51; Ni 2.66 9.66 0.56; Ni 0.64 1.99 0.51; Ni 2.78 1.60 1.64; Ni 7.47 6.58 1.70; Ni 0.57 10.15 1.82"}}, {"copies": 16, "per_nm²": 15.3, "each_further_copy_eV": {"rev-vdW-DF2": 0.2, "r²SCAN+rVV10": 0.29, "optB88-vdW": 0.23, "RPBE": 0.2, "range": "0.09 eV, 39% of their mean size (0.09 eV without RPBE)", "signs": "agree"}, "mean_of_all_copies_eV": {"rev-vdW-DF2": 0.25, "r²SCAN+rVV10": 0.33, "optB88-vdW": 0.27, "RPBE": 0.22}, "in_rev-vdW-DF2": {"copies_by_their_bonds": {"Ni to 3 Ni and 1 Si": 4, "Ni to 3 Ni and 2 Si": 3, "Ni to 2 Ni and 1 Si": 2, "Ni to 4 Ni and 2 Si": 2, "Ni to 1 Ni and 1 Si": 2, "Ni to 3 Ni and 3 Si": 1, "Ni to 1 Ni": 1, "Ni to 4 Ni and 1 Si": 1}, "bonds_to_the_slab_Å": {"Ni–Ni": "2.33 to 2.78", "Ni–Si": "2.21 to 2.71"}, "to_the_nearest_other_copy_Å": "2.34 to 2.50", "contacts_of_bonding_length_between_copies": {"Ni–Ni": 31}, "mean_bader_charge_e": -0.11, "work_function_eV": 4.96, "moment_of_the_cell_μB": 3.36, "largest_move_of_a_slab_atom_Å": 0.71, "the_last_copy_is_bonded": "Ni to 4 Ni and 1 Si", "the_last_copy's_wavenumbers_cm-1": "145 170 214", "structure_Å": "Ni 3.19 -0.62 0.52; Ni 4.75 1.08 1.19; Ni 1.15 7.80 1.10; Ni 9.70 9.71 1.57; Ni 5.52 7.18 0.56; Ni 0.45 1.68 0.58; Ni 1.82 3.61 1.19; Ni 7.31 9.00 1.27; Ni 6.64 2.75 1.23; Ni 9.92 5.75 1.33; Ni 8.51 1.12 1.63; Ni 5.98 5.01 1.71; Ni 7.70 6.66 1.66; Ni 9.50 3.34 1.78; Ni 8.04 4.56 0.42; Ni 3.73 5.49 1.09"}}, {"copies": 18, "per_nm²": 17.2, "each_further_copy_eV": {"rev-vdW-DF2": -0.14, "r²SCAN+rVV10": -0.23, "optB88-vdW": -0.13, "RPBE": -0.1, "range": "0.13 eV, 87% of their mean size (0.10 eV without RPBE)", "signs": "agree"}, "mean_of_all_copies_eV": {"rev-vdW-DF2": 0.21, "r²SCAN+rVV10": 0.27, "optB88-vdW": 0.23, "RPBE": 0.18}, "in_rev-vdW-DF2": {"copies_by_their_bonds": {"Ni to 4 Ni and 2 Si": 4, "Ni to 4 Ni and 1 Si": 4, "Ni to 1 Ni": 4, "Ni to 3 Ni and 1 Si": 4, "Ni to 1 Ni and 1 Si": 2}, "bonds_to_the_slab_Å": {"Ni–Ni": "2.27 to 2.75", "Ni–Si": "2.22 to 2.45"}, "to_the_nearest_other_copy_Å": "2.31 to 2.41", "contacts_of_bonding_length_between_copies": {"Ni–Ni": 42}, "mean_bader_charge_e": -0.1, "work_function_eV": 5.08, "moment_of_the_cell_μB": 5.15, "largest_move_of_a_slab_atom_Å": 0.73, "the_last_copy_is_bonded": "Ni to 3 Ni and 1 Si", "the_last_copy's_wavenumbers_cm-1": "130 181 228", "structure_Å": "Ni 0.64 1.94 0.55; Ni 5.49 7.05 0.55; Ni 8.64 10.55 1.14; Ni 3.80 5.44 1.14; Ni 6.57 2.81 1.14; Ni 1.18 7.92 1.14; Ni 2.77 1.57 1.74; Ni 7.61 6.68 1.74; Ni 4.40 3.29 2.29; Ni 9.24 8.40 2.29; Ni 4.99 1.03 1.28; Ni -0.40 6.14 1.28; Ni 2.70 9.69 0.55; Ni 8.10 4.58 0.55; Ni 0.63 10.12 1.84; Ni 6.02 5.01 1.84; Ni 6.95 8.87 1.28; Ni 2.10 3.76 1.28"}}, {"copies": 20, "per_nm²": 19.1, "mean_of_all_copies_eV": {"rev-vdW-DF2": 0.2, "r²SCAN+rVV10": 0.25, "optB88-vdW": 0.22, "RPBE": 0.17}, "in_rev-vdW-DF2": {"copies_by_their_bonds": {"Ni to 3 Ni and 1 Si": 6, "Ni to 1 Ni": 5, "Ni to 4 Ni and 2 Si": 4, "Ni to 1 Ni and 1 Si": 3, "Ni to 4 Ni and 1 Si": 2}, "bonds_to_the_slab_Å": {"Ni–Ni": "2.29 to 2.75", "Ni–Si": "2.22 to 2.48"}, "to_the_nearest_other_copy_Å": "2.31 to 2.43", "contacts_of_bonding_length_between_copies": {"Ni–Ni": 51}, "mean_bader_charge_e": -0.09, "work_function_eV": 4.98, "moment_of_the_cell_μB": 7.15, "largest_move_of_a_slab_atom_Å": 0.95, "the_last_copy_is_bonded": "Ni to 1 Ni", "the_last_copy's_wavenumbers_cm-1": "161 189 214", "structure_Å": "Ni 9.24 0.28 1.22; Ni 1.18 7.91 1.16; Ni 9.25 8.39 2.34; Ni 2.72 9.68 0.55; Ni 0.65 1.91 0.53; Ni 8.87 2.61 1.73; Ni 2.12 3.73 1.33; Ni 5.05 0.94 1.39; Ni 9.80 6.15 1.33; Ni 6.86 8.93 1.39; Ni 7.26 0.91 2.38; Ni 4.39 3.30 2.34; Ni 7.59 6.73 1.73; Ni 3.79 5.43 1.16; Ni 6.52 2.85 1.22; Ni 5.47 7.07 0.55; Ni 8.06 4.58 0.53; Ni 6.01 5.05 1.88; Ni 2.82 1.55 1.73; Ni 0.67 10.11 1.88"}}, {"copies": 24, "per_nm²": 22.9, "mean_of_all_copies_eV": {"rev-vdW-DF2": 0.17, "r²SCAN+rVV10": 0.2, "optB88-vdW": 0.19, "RPBE": 0.17}, "in_rev-vdW-DF2": {"copies_by_their_bonds": {"Ni to 1 Ni": 8, "Ni to 3 Ni and 2 Si": 4, "Ni to 3 Ni": 4, "Ni to 1 Ni and 1 Si": 4, "Ni to 4 Ni and 1 Si": 4}, "bonds_to_the_slab_Å": {"Ni–Ni": "2.34 to 2.78", "Ni–Si": "2.27 to 2.34"}, "to_the_nearest_other_copy_Å": "2.26 to 2.44", "contacts_of_bonding_length_between_copies": {"Ni–Ni": 72}, "mean_bader_charge_e": -0.07, "work_function_eV": 4.95, "moment_of_the_cell_μB": 10.81, "largest_move_of_a_slab_atom_Å": 0.42, "the_last_copy_is_bonded": "Ni to 1 Ni", "the_last_copy's_wavenumbers_cm-1": "155 168 195", "structure_Å": "Ni 8.13 4.52 0.59; Ni 0.59 1.97 0.59; Ni 5.43 7.08 0.59; Ni 2.73 9.63 0.59; Ni 9.75 6.24 1.38; Ni 2.21 3.68 1.39; Ni 7.05 8.79 1.38; Ni 4.90 1.12 1.39; Ni 2.71 1.51 1.84; Ni 4.86 9.18 1.85; Ni 10.25 4.07 1.84; Ni 7.56 6.62 1.85; Ni 6.50 2.81 1.22; Ni 9.20 0.26 1.22; Ni 3.80 5.37 1.22; Ni 1.11 7.92 1.22; Ni 3.30 7.54 1.90; Ni 6.00 4.98 1.90; Ni 10.84 10.09 1.90; Ni 8.70 2.43 1.90; Ni 1.68 5.83 2.38; Ni 4.38 3.27 2.38; Ni 9.22 8.38 2.38; Ni 7.08 0.72 2.38"}}], "denser_layers": "With 25 copies DFT's relaxations left no such layer: a copy rose out of contact with the slab (3 starts). So the last row is where the search ended, and a real layer may saturate before or after it.", "unevenness": "In rev-vdW-DF2 these counts lie above patches of a thinner and a denser layer: 8 (0.79 eV a cell), 12 (1.53 eV a cell), 14 (1.45 eV a cell), 16 (1.46 eV a cell), 18 (0.79 eV a cell), 20 (0.67 eV a cell). Either the copies gather into islands, or the denser layer rebuilds the face, or the cell or the search missed a lower arrangement.", "whether_the_methods_agree_on_further_copies": {"margin_eV": 0.05, "on_each_member's_sign": {"agree": 5, "disagree": 1, "too_close_to_tell": 1}, "on_each_pair's_order": {"agree": 15, "disagree": 0, "too_close_to_tell": 6}}, "doubts": ["Some of these results are doubtful; see the notes after them."], "notes_on_the_results": {"doubts": ["The layer of 1 has a moment in r²SCAN+rVV10 that differs from rev-vdW-DF2's by over 2 μB, so that energy may include the slab's own magnetism.", "The layer of 4 has a moment in r²SCAN+rVV10 that differs from rev-vdW-DF2's by over 2 μB, so that energy may include the slab's own magnetism.", "The layer of 4 had the program's warning on its electronic state: unconfirmed state.", "The layer of 8 has a moment in r²SCAN+rVV10 that differs from rev-vdW-DF2's by over 2 μB, so that energy may include the slab's own magnetism.", "The layer of 12 has a moment in r²SCAN+rVV10 that differs from rev-vdW-DF2's by over 2 μB, so that energy may include the slab's own magnetism.", "The layer of 14 has a moment in r²SCAN+rVV10 that differs from rev-vdW-DF2's by over 2 μB, so that energy may include the slab's own magnetism.", "The layer of 16 has a moment in r²SCAN+rVV10 that differs from rev-vdW-DF2's by over 2 μB, so that energy may include the slab's own magnetism.", "The layer of 16 had the program's warning on its electronic state: unconfirmed state.", "The layer of 18 has a moment in r²SCAN+rVV10 that differs from rev-vdW-DF2's by over 2 μB, so that energy may include the slab's own magnetism.", "The layer of 20 has a moment in r²SCAN+rVV10 that differs from rev-vdW-DF2's by over 2 μB, so that energy may include the slab's own magnetism.", "The layer of 24 has a moment in r²SCAN+rVV10 that differs from rev-vdW-DF2's by over 2 μB, so that energy may include the slab's own magnetism.", "With 20 in the cell, atoms of the slab move by up to 0.9 Å, which the listed structures don't show. So those energies include a lifting of atoms or a rebuilding of the face, which wasn't searched for itself. They can lie several eV a cell above the lowest, so no further copy's energy is listed between such a row and the next."]}, "run_times": ["a search for a fragment's layers with the learned potential PET-MAD (97 atoms): 2,556 s on 16 vCPUs (AMD EPYC).", "anneals by molecular dynamics, and relaxations with a learned potential, and not DFT, 10 runs (73 to 97 atoms): 80 to 117 s each on one shared H100.", "relaxations with a learned potential, and not DFT, 10 runs (73 to 97 atoms): 1 to 3 s each on one shared H100.", "rev-vdW-DF2 relaxation of a slab in our DFT code, 37 runs (72 to 97 atoms): 23 to 595 s each on 16 vCPUs (AMD EPYC, Intel Xeon).", "rev-vdW-DF2 single point on a slab in our DFT code, with a search for lower electronic states, 11 runs (72 to 96 atoms): 21 to 741 s each on 16 vCPUs (AMD EPYC).", "r²SCAN+rVV10 single point on a slab in our DFT code, with a search for lower electronic states, 13 runs (72 to 96 atoms): 89 to 3,193 s each on 16 vCPUs (AMD EPYC, Intel Xeon).", "optB88-vdW single point on a slab in our DFT code, with a search for lower electronic states, 10 runs (72 to 96 atoms): 32 to 423 s each on 16 vCPUs (AMD EPYC).", "RPBE single point on a slab in our DFT code, with a search for lower electronic states, 10 runs (72 to 96 atoms): 26 to 337 s each on 16 vCPUs (AMD EPYC).", "rev-vdW-DF2 force constants of an adsorbate by finite differences in our DFT code, 9 runs (73 to 96 atoms): 92 to 259 s each on 16 vCPUs (AMD EPYC)."]}